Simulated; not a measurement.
{"formula": "Rh2InSn", "space_group": "P4/mmm", "property": "optical response and colour of a metal", "method": {"name": "r²SCAN", "program": "dft", "known_error": "In our tests on 21 metals, its reflectance near 633 nm missed the measured one by 4 percentage points in the median, but by 19 to 28 in copper, TiN and AuAl₂, and in an earlier test by 38 in VN."}, "notes": ["The spectrum is that of independent particles, without local fields or spin–orbit coupling. The free electrons' damping isn't calculated, but taken as 0.1 eV. The transitions between bands are smeared by 0.1 eV, and their lifetimes, which would smooth peaks and dips, are left out.", "A reflectance is a flat surface's at normal incidence, and the colour is that of its mirror reflection in daylight. They and ε are means over polarisations. The film is free-standing and has that mean ε, and the sunlight is AM1.5G. The sphere is far smaller than the wavelength, and a value for a range is a mean over photon energy. The dip is the lowest clear local minimum from 390 to 750 nm, and its place is only rough.", "The lowest plasmon is taken as the first energy at which ε₁ rises through zero with an ε₂ under 2, or under 5 if that zero is sharp. The strongest peak of energy loss can lie far higher. Over 8 eV ε₁ often grazes zero, so the plasmon can be many eV wide, and another zero could have counted. Its energy hasn't been tested against measurement."], "structure": {"cell": {"a": 4.373, "c": 3.486}, "sites": [["Rh", "2e", 0, 0.5, 0.5], ["In", "1a", 0, 0, 0], ["Sn", "1c", 0.5, 0.5, 0]], "relaxed_in": "r²SCAN", "starting_structure": "a calculated one from the Alexandria database"}, "values": {"unscreened_plasma_energy_of_free_electrons_eV": 5.87, "least_unscreened_plasma_energy_over_polarisations_eV": 4.86, "polarisation_of_plasmon_and_onset": "along c", "lowest_plasmon_eV": 15.97, "interband_onset_eV": null, "reflectance_percent": {"450 nm": 48, "550 nm": 51, "633 nm": 49, "650 nm": 48}, "permittivity_at_633_nm": {"ε1": 3.3, "ε2": 17}, "dip_in_reflectance": {"wavelength_nm": 700, "reflectance_percent": 47}, "interband_ε2": {"0.5 eV": 14, "0.75 eV": 20, "1 eV": 17, "1.25 eV": 14, "1.5 eV": 11, "2 eV": 17, "3 eV": 9.8, "5 eV": 10}, "colour_CIELAB": {"L*": 76, "a*": -2, "b*": 2, "C*": 3}, "sunlight_absorbed_by_an_opaque_piece_percent": 44, "daylight_through_a_10_nm_film_percent": 27, "width_of_hyperbolic_range_eV": 0.0, "absorption_of_a_small_sphere_in_water_um2_per_um3": {"400 to 700 nm": 18, "700 to 1350 nm": 7.5}, "mean_interband_ε2_from_800_to_2500_nm": 15}, "ground_state": {"method": "r²SCAN", "program": "dft", "energy_above_hull_meV_per_atom": 83, "magnetic_order": "none"}, "notes_on_the_results": {"notes": ["The free electrons' plasma energy is 5.87 eV (4.9 across c and 7.5 along c). The plasmon is given for light polarised along c, where the crystal conducts best. That polarisation's ε₁ first rises through zero at 3.42 eV, but with an ε₂ of 7.3 that is too damped to count as a plasmon. The lowest zero that is sharp, or has little loss, is the plasmon at 15.97 eV.", "Up to 8 eV, the mean ε₂ of the transitions between bands has local peaks of 21 at 0.8 eV, 17 at 2.1 eV and 13 at 5.9 eV. For light polarised along c, the ε₂ of the transitions between bands is already over 1 at 0.3 eV, the lowest energy that is looked at, so no onset is given. A clear window, in which it stays under 1 just above the plasmon, is looked for only where the plasmon lies under 5 eV.", "At 633 nm, by axis, ε is 5.4 + 18i across c and −0.83 + 15i along c.", "Between 0.5 and 5 eV, a small sphere of it in water absorbs with its most prominent peak at 3.48 eV, where its cross-section for each volume is 38 μm² per μm³ and ε is 0.60 + 7.3i for the polarisation that absorbs most. The sphere's plasmon needs ε₁ near −3.5 and a small ε₂.", "From 1.37 eV to 2.82 eV, ε₁ is negative for one polarisation and positive for another, and that is the widest of several such stretches. But to count as hyperbolic it has to be larger in size than ε₂ in both, and no such range is 0.05 eV wide. Within that stretch it comes nearest at 1.70 eV, where ε is 6.2 + 15i across c and −4.8 + 11i along c."]}, "run_times": {"this_property": ["r²SCAN single point with independent-particle optics (4 atoms, 882 k-points, 441-point k-mesh for the optics, 63 bands, k·p interpolation between the k-points): 81 s on 4 vCPUs (Intel Xeon)."]}}